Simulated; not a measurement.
{"material": "amorphous Hf₆₄Lu₃₆ oxynitride with 50% N", "nominal_atomic_percent": {"Hf": 26.06, "Lu": 14.66, "N": 29.64, "O": 29.64}, "how_its_cells_were_made": "The learned potential PET-MAD-S 1.6 cooled 6 melts of about 100 atoms (starting temperature 4400 to 4500 K) at 98 to 290 K/ps, with its pressure corrected to DFT's, to 45% of their starting temperature, and then to 300 K in a few ps. VASP, in r²SCAN+rVV10 without spin, then relaxed each glass's atoms and volume at 0 K. Springs kept the hot anions from pairing. So fast a quench leaves more disorder than a real glass has, and the composition may really crystallise or unmix.", "cell": "Number 1 of 6. One cell's values scatter about the glass's.", "atoms_in_the_cell": {"Hf": 27, "Lu": 15, "N": 31, "O": 30}, "structure": {"method": "A learned potential's quench, last relaxed in r²SCAN+rVV10 by our DFT code.", "cubic_cell_side_angstrom": 11.254, "positions_angstrom": {"Hf": [[10.11, 5.02, 1.64], [5.12, 0.82, 6.99], [5.7, 1.87, 3.34], [7.67, 2.31, 5.61], [11.12, 3.07, 8.19], [3.51, 3.06, 5.32], [4.69, 4.24, 1.53], [9.06, 3.4, 10.53], [9.26, 2.37, 3.08], [8.75, 10.58, 3.43], [8.82, 5.39, 7.36], [0.61, 7.58, 1.27], [3.94, 10.64, 9.87], [1.49, 4.83, 10.65], [3.55, 8.58, 7.45], [7.26, 5.28, 4.08], [6.61, 7.87, 8.89], [0.63, 10.59, 2.51], [1.88, 4.06, 2.63], [7.23, 6.78, 1.31], [1.21, 8.42, 4.4], [0.16, 1.92, 0.85], [7.58, 10.95, 8.53], [3.5, 1.37, 0.99], [3.23, 2.68, 8.72], [0.85, 8.18, 9.22], [9.46, 7.44, 3.54]], "Lu": [[3.55, 10.26, 4.5], [9.37, 9.65, 0.41], [10.91, 4.72, 4.63], [0.35, 1.29, 5.18], [7.34, 1.09, 0.38], [1.63, 5.5, 6.92], [6.33, 4.34, 9.94], [4.68, 6.96, 3.2], [5.65, 9.8, 2.0], [5.53, 5.31, 6.93], [6.72, 8.23, 5.41], [3.93, 7.18, 11.13], [0.56, 0.05, 9.06], [9.73, 8.42, 6.76], [9.42, 6.67, 10.35]], "N": [[6.12, 5.3, 2.35], [7.43, 7.38, 3.33], [9.19, 2.25, 0.99], [10.88, 8.39, 10.78], [10.43, 9.11, 2.65], [3.28, 1.72, 6.97], [3.84, 3.16, 3.25], [7.68, 10.47, 1.67], [7.59, 0.9, 4.05], [1.71, 4.09, 8.68], [7.66, 9.1, 7.69], [9.21, 5.17, 3.51], [5.62, 0.01, 8.89], [11.08, 7.11, 5.15], [9.48, 7.0, 1.4], [1.8, 6.85, 10.86], [2.32, 9.71, 8.91], [10.77, 4.74, 10.85], [7.15, 5.9, 8.53], [2.2, 3.34, 0.7], [0.63, 5.81, 2.43], [11.16, 3.24, 2.56], [1.92, 8.74, 2.45], [8.04, 5.02, 0.02], [2.97, 1.2, 10.16], [5.4, 7.81, 1.29], [5.45, 2.25, 1.19], [1.29, 10.52, 4.59], [10.35, 0.62, 3.3], [0.19, 1.33, 7.36], [5.48, 2.23, 5.43]], "O": [[4.61, 5.17, 10.9], [10.13, 6.81, 8.27], [2.88, 8.24, 5.5], [8.74, 9.2, 4.94], [8.56, 11.08, 10.22], [7.37, 1.0, 7.06], [1.48, 3.33, 4.83], [5.67, 6.23, 5.02], [2.22, 7.15, 7.96], [3.31, 5.63, 2.18], [11.14, 11.16, 0.52], [4.68, 8.46, 9.51], [1.78, 0.99, 1.96], [7.4, 4.32, 6.13], [4.96, 3.63, 8.4], [5.19, 8.99, 3.98], [7.34, 2.47, 10.02], [3.5, 4.83, 6.18], [10.95, 9.54, 8.12], [7.69, 7.99, 10.63], [5.26, 7.51, 7.21], [9.7, 2.71, 5.15], [7.34, 3.26, 3.63], [4.45, 10.28, 6.43], [11.02, 2.11, 10.04], [9.17, 3.64, 8.43], [10.88, 4.64, 6.78], [4.28, 10.7, 0.55], [8.35, 6.74, 5.93], [4.49, 0.27, 3.05]]}}, "density": {"method": "The volume that VASP's r²SCAN+rVV10 gave after the learned potential's quench.", "known_error": "It was 4% from the measured density (root mean square) in 45 oxide glasses and dense films.", "g_per_cm3": 9.74}, "thermal_conductivity": {"method": "Calculated by the harmonic theory of Allen and Feldman, in r²SCAN+rVV10 without spin, by our plane-wave PAW DFT code. That relaxed the cell's atoms again at its volume, to 0.003 eV/Å, and found its force constants by perturbation theory, at 500 eV and Γ. They were interpolated to 4×4×4 wavevectors, with the long-ranged forces of the Born charges. A mode's diffusivity sums its couplings to the others by the heat flux, and we gave that sum's delta function a Gaussian's standard deviation of 0.97 meV, which is four spacings of the lower half of the modes. The modes have Bose–Einstein statistics, and the structure is frozen at every temperature. Anharmonicity, the long free paths of sound waves, any electrons' heat and a film's interfaces are left out.", "known_error": "It usually reads low, and it failed its check on films. For about 55 bulk oxide glasses at room temperature, it gave a median 0.8 of the measured value, and 0.65 to 1.1 for eight in ten. About a quarter of those were measured as diffusivities, which we multiplied by our own heat capacities. For 19 oxide and nitride films the median was 0.8 too, but that range was 0.5 to 1.6, and it predicted the changes between one laboratory's films no better than assuming none. In–Zn and In–Ga–Zn oxides read 0.45 to 0.75, and no oxide of Hf or Zr could be checked. Other temperatures are nearly unchecked, and the cold values can be much lower still, as Si₃N₄'s was at 100 K.", "at_300_k_w_per_m_k": 0.734, "along_x_y_and_z_at_300_k_w_per_m_k": [0.714, 0.73, 0.76], "by_temperature_w_per_m_k": {"100 K": 0.398, "150 K": 0.522, "200 K": 0.616, "250 K": 0.685, "300 K": 0.734, "400 K": 0.796, "500 K": 0.831, "600 K": 0.851}}, "dielectric_response": {"method": "Perturbation theory in r²SCAN+rVV10 by our DFT code, on a shifted 2×2×2 mesh, with the ions' part from the harmonic modes at Γ. One soft mode can dominate that part in a cell.", "known_error": "These weren't themselves checked against measurements. In 356 oxide cells both constants were a median 2% above those of a method in VASP, whose static constant erred by about 25% against measured oxides. That one was 1.6 to 1.8 times too high for five of nine films with much La or Zr, and only 0.4 to 0.6 of the four highest measured constants, those of Nb₂O₅, SrTa₂O₆, LaLuO₃ and a bismuth borate.", "electronic_dielectric_constant": 5.69, "static_dielectric_constant": 25.3, "mean_born_charges_e": {"Hf": 4.56, "Lu": 3.76, "N": -3.21, "O": -2.67}}, "notes_on_the_results": {"remarks": ["1 of the 6 melts showed Bragg peaks at first, and ended amorphous only when cooled again, faster."]}, "run_times": ["r²SCAN+rVV10 relaxation, perturbation theory with a field and Allen–Feldman sums in our DFT code (103 atoms): 1,240 s on 16 vCPUs (AMD EPYC)."]}